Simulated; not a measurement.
{"conductor": "Cu (fcc)", "boundary": "Σ25 (430)[001] symmetric tilt boundary", "disorientation_deg": 16.3, "series": ["The resistance of grain boundaries in Cu (fcc): symmetric tilt about [001]", "The resistance of the Σ25 (430)[001] symmetric tilt boundary in cubic conductors"], "method": "Landauer transmission at zero bias between two semi-infinite perfect crystals, from plane-wave PAW DFT in our DFT code, in r²SCAN, PBEsol and LAK (the meta-GGA of Lebeda, Aschebrock and Kümmel), all on one structure. The junction's potential comes from a slab of 307 atoms, with about 15 Å or more of each crystal, k-points that span 38 Å or more, a Gaussian smearing of 0.1 eV and no search for lower electronic states. The program then solved that slab again with Fermi–Dirac occupations at 300 K, on k-points that it chose for an error of 1% in the resistance (114 inequivalent ones in r²SCAN, where the table of runs counts the first run's). Each crystal's potential comes from a bulk run of its own. The plane waves fade out smoothly around 450 eV in r²SCAN, 360 eV in PBEsol and 570 eV in LAK. The conductance per area, G, is averaged over the electrons' energies at 300 K, with the atoms at rest, and is summed over 984 inequivalent k-points in r²SCAN, which the program refined. With G₁ and G₂ the perfect crystals' ballistic conductances, the specific resistance is 1/G − (1/G₁ + 1/G₂)/2, a formula that takes the arriving electrons' directions to be randomised. 1 fΩ m² is 10⁻¹⁵ Ω m².", "structure_found_by": "The clean boundary is flat, ordered and at 0 K. 3,581 trials on interatomic potentials, ranked by the learned potential PET-MAD, proposed its forms. r²SCAN relaxed the best in a periodic bicrystal, whose boundaries are about 13 Å apart, and this is the lowest that ended soundly, or the simplest that ties with it. It was then set between two perfect crystals at r²SCAN's lattice, which were held at the offset of that bicrystal's grains, and r²SCAN relaxed the 25 Å between them again, in a slab with about 7 Å or more of each.", "tests": "On 15 ordered grain boundaries in 11 conductors, 25 Å of each crystal in the slab changed the resistance by at most 0.5%. Relaxing a region about 10 Å thicker around each of those boundaries changed its resistance by at most 2%. As a second code, SIESTA with TBtrans repeated 200 of our smaller ordered boundaries in PBEsol, on the same structures and by the same formula. Of those, 95 had a guest, and 183 were drawn at random. It gave no result on 2 more. Our DFT code's whole resistance differed from SIESTA's by a median 1.3%, and by at most 20%.", "lab_check": "This method missed its lab check. As a share of what measured polycrystals show for each boundary crossed, which is itself uncertain by up to twofold, the median resistance of clean coincidence boundaries was about 90% in Al, 20% in Cu and 20% in Ni. Against less certain measurements it was about 50% in Au and 80% in Mo. Aluminium's coherent twin resisted 9 times as much as in its one measurement, in each of two programs. Earlier studies by this method missed too, as real boundaries in bulk metals resisted more than the calculated ones.", "results": {"r²SCAN": {"specific_resistance_fOhm_m2": 0.0798, "conductance_per_fOhm_m2": 1.069, "perfect_crystal's_ballistic_conductance_per_fOhm_m2": 1.17, "percent_of_channels_reflected": 8.52, "program's_estimate_of_the_k_sum's_error_in_the_conductance_percent": 0.2}, "PBEsol": {"specific_resistance_fOhm_m2": 0.0795, "conductance_per_fOhm_m2": 1.07, "perfect_crystal's_ballistic_conductance_per_fOhm_m2": 1.17, "percent_of_channels_reflected": 8.5, "program's_estimate_of_the_k_sum's_error_in_the_conductance_percent": 0.3}, "LAK": {"specific_resistance_fOhm_m2": 0.081, "conductance_per_fOhm_m2": 1.065, "perfect_crystal's_ballistic_conductance_per_fOhm_m2": 1.17, "percent_of_channels_reflected": 8.62, "program's_estimate_of_the_k_sum's_error_in_the_conductance_percent": 0.2}}, "range_across_methods_as_percent_of_their_mean": 1.9, "resistivity_that_one_such_boundary_across_a_line_every_10_nm_would_add_uOhm_cm": {"r²SCAN": 0.798, "PBEsol": 0.795, "LAK": 0.81}, "the_boundary": {"about": "In r²SCAN, for the clean boundary in the periodic bicrystal. A bond joins atoms within 3.05 Å. An atom is disturbed if its neighbours lie, as a root mean square, over a tenth of the shortest bond from their places in either grain. The grains are distorted even in their middles, so the bicrystal's two boundaries interact. ", "lattice_constants_A": [3.576, 3.576, 3.576], "energy_J_m2": 0.701, "excess_volume_A3_per_A2": 0.18, "repeat's_area_A2": 63.9, "the_boundary's_plane_is": "a mirror", "disturbed_atoms_per_nm2": 36.0, "net_bonds_missing_per_nm2": 6.3, "shortest_distances_A": {"bicrystal": {"Cu–Cu": 2.28}, "bulk": {"Cu–Cu": 2.53}}}, "its_electrons": {"method": "r²SCAN", "percent_reflected_at_0.15_eV_below_the_Fermi_level_at_it_and_0.15_eV_above": [8.4, 8.5, 8.7], "least_and_most_Bader_charge_e": {"between_the_crystals": {"Cu": [-0.07, 0.07]}, "in_the_lower_crystal": {"Cu": 0.0}}}, "structure": {"repeat_in_the_plane_A": [[7.1513, 0.0, 0.0], [1.7878, 8.9391, 0.0]], "lower_crystal": {"fills_the_heights_below_A": 0.002, "vectors_A": [[-3.5757, 0.0, 0.0], [1.7878, -8.9391, 0.0], [0.0, 2.503, 0.3576]], "atoms_A": [["Cu", 3.576, 0.0, 6.259]]}, "atoms_between_A": [["Cu", 5.364, 2.145, 0.17], ["Cu", 1.788, 2.145, 0.171], ["Cu", 5.363, 4.651, 0.532], ["Cu", 1.788, 4.652, 0.529], ["Cu", 5.363, 7.15, 0.904], ["Cu", 1.788, 7.15, 0.905], ["Cu", 3.575, 0.713, 1.248], ["Cu", 7.152, 0.712, 1.248], ["Cu", 3.576, 3.222, 1.592], ["Cu", 7.151, 3.222, 1.593], ["Cu", 3.576, 5.723, 1.971], ["Cu", 7.151, 5.723, 1.971], ["Cu", 3.576, 8.219, 2.331], ["Cu", 7.152, 8.219, 2.33], ["Cu", 1.788, 1.788, 2.66], ["Cu", 5.364, 1.786, 2.657], ["Cu", 1.788, 4.297, 3.02], ["Cu", 5.363, 4.296, 3.03], ["Cu", 1.788, 6.787, 3.422], ["Cu", 5.364, 6.79, 3.42], ["Cu", 7.153, 0.349, 3.747], ["Cu", 3.575, 0.349, 3.748], ["Cu", 7.148, 2.865, 4.072], ["Cu", 3.579, 2.865, 4.072], ["Cu", 7.148, 5.364, 4.484], ["Cu", 3.579, 5.364, 4.485], ["Cu", 7.153, 7.852, 4.849], ["Cu", 3.574, 7.852, 4.848], ["Cu", 5.363, 1.423, 5.137], ["Cu", 1.788, 1.428, 5.145], ["Cu", 5.363, 3.943, 5.532], ["Cu", 1.788, 3.944, 5.497], ["Cu", 5.363, 6.428, 5.951], ["Cu", 1.789, 6.417, 5.958], ["Cu", 3.572, -0.018, 6.249], ["Cu", 0.004, -0.018, 6.246], ["Cu", 7.141, 2.511, 6.534], ["Cu", 3.586, 2.512, 6.535], ["Cu", 3.586, 5.011, 7.015], ["Cu", 7.141, 5.01, 7.014], ["Cu", 7.158, 7.48, 7.376], ["Cu", 3.57, 7.485, 7.381], ["Cu", 5.364, 1.056, 7.6], ["Cu", 1.788, 1.072, 7.616], ["Cu", 1.788, 3.598, 7.924], ["Cu", 5.363, 3.602, 8.04], ["Cu", 5.363, 6.074, 8.508], ["Cu", 1.789, 6.033, 8.536], ["Cu", 1.782, 8.549, 8.746], ["Cu", 5.369, 8.555, 8.749], ["Cu", 7.118, 2.159, 8.963], ["Cu", 3.609, 2.158, 8.965], ["Cu", 3.606, 4.658, 9.597], ["Cu", 7.121, 4.66, 9.594], ["Cu", 7.169, 7.121, 9.937], ["Cu", 3.557, 7.118, 9.941], ["Cu", 1.783, 0.692, 10.055], ["Cu", 5.368, 0.724, 10.071], ["Cu", 1.786, 3.218, 10.245], ["Cu", 5.366, 3.279, 10.595], ["Cu", 5.365, 5.761, 11.108], ["Cu", 1.788, 5.574, 11.216], ["Cu", 5.37, 8.262, 11.262], ["Cu", 1.783, 8.216, 11.269], ["Cu", 7.166, 1.87, 11.349], ["Cu", 3.562, 1.878, 11.35], ["Cu", 1.786, 3.203, 12.519], ["Cu", 5.369, 0.566, 12.519], ["Cu", 1.783, 0.532, 12.519], ["Cu", 7.156, 6.878, 12.519], ["Cu", 3.573, 6.882, 12.519], ["Cu", 6.79, 4.275, 12.519], ["Cu", 3.933, 4.281, 12.519], ["Cu", 3.562, 1.878, 13.688], ["Cu", 7.166, 1.87, 13.689], ["Cu", 1.783, 8.216, 13.769], ["Cu", 5.37, 8.262, 13.776], ["Cu", 1.788, 5.574, 13.822], ["Cu", 5.365, 5.761, 13.93], ["Cu", 5.366, 3.279, 14.443], ["Cu", 1.786, 3.218, 14.793], ["Cu", 5.368, 0.724, 14.967], ["Cu", 1.783, 0.692, 14.983], ["Cu", 3.557, 7.118, 15.097], ["Cu", 7.169, 7.121, 15.1], ["Cu", 7.121, 4.66, 15.444], ["Cu", 3.606, 4.658, 15.441], ["Cu", 3.609, 2.158, 16.073], ["Cu", 7.118, 2.159, 16.075], ["Cu", 5.369, 8.555, 16.289], ["Cu", 1.782, 8.549, 16.292], ["Cu", 1.789, 6.033, 16.502], ["Cu", 5.363, 6.074, 16.53], ["Cu", 5.363, 3.602, 16.998], ["Cu", 1.788, 3.598, 17.114], ["Cu", 1.788, 1.072, 17.422], ["Cu", 5.364, 1.056, 17.438], ["Cu", 3.57, 7.485, 17.657], ["Cu", 7.158, 7.48, 17.662], ["Cu", 7.141, 5.01, 18.024], ["Cu", 3.586, 5.011, 18.023], ["Cu", 3.586, 2.512, 18.503], ["Cu", 7.141, 2.511, 18.504], ["Cu", 3.572, -0.018, 18.789], ["Cu", 0.004, -0.018, 18.792], ["Cu", 5.363, 6.428, 19.087], ["Cu", 1.789, 6.417, 19.08], ["Cu", 5.363, 3.943, 19.506], ["Cu", 1.788, 3.944, 19.541], ["Cu", 5.363, 1.423, 19.901], ["Cu", 1.788, 1.428, 19.893], ["Cu", 7.153, 7.852, 20.189], ["Cu", 3.574, 7.852, 20.19], ["Cu", 7.148, 5.364, 20.554], ["Cu", 3.579, 5.364, 20.553], ["Cu", 7.148, 2.865, 20.966], ["Cu", 3.579, 2.865, 20.966], ["Cu", 7.153, 0.349, 21.291], ["Cu", 3.575, 0.349, 21.29], ["Cu", 1.788, 6.787, 21.616], ["Cu", 5.364, 6.79, 21.618], ["Cu", 1.788, 4.297, 22.018], ["Cu", 5.363, 4.296, 22.008], ["Cu", 1.788, 1.788, 22.377], ["Cu", 5.364, 1.786, 22.381], ["Cu", 3.576, 8.219, 22.707], ["Cu", 7.152, 8.219, 22.707], ["Cu", 3.576, 5.723, 23.067], ["Cu", 7.151, 5.723, 23.067], ["Cu", 3.576, 3.222, 23.446], ["Cu", 7.151, 3.222, 23.445], ["Cu", 3.575, 0.713, 23.79], ["Cu", 7.152, 0.712, 23.79], ["Cu", 5.363, 7.15, 24.134], ["Cu", 1.788, 7.15, 24.133], ["Cu", 5.363, 4.651, 24.506], ["Cu", 1.788, 4.652, 24.509], ["Cu", 5.364, 2.145, 24.868], ["Cu", 1.788, 2.145, 24.867]], "upper_crystal": {"fills_the_heights_above_A": 25.036, "vectors_A": [[3.5757, 0.0, 0.0], [-1.7878, 8.9391, 0.0], [0.0, -2.503, 0.3576]], "atoms_A": [["Cu", 3.576, 0.0, 18.778]]}}, "run_times": ["r²SCAN relaxation between two leads, in our DFT code (219 atoms): 24 s on one H200.", "r²SCAN transmission in our DFT code (307 atoms): 2,105 s on one H200.", "PBEsol transmission in our DFT code (307 atoms): 1,410 s on one H200.", "LAK transmission in our DFT code (307 atoms): 4,165 s on one H200."]}